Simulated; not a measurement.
{"formula": "Li6AgF12", "space_group": "R-3", "property": "magnetic ground state among collinear orders", "method": {"name": "r²SCAN", "program": "dft", "known_error": "On oxides and halides that come out as metals without a U in our tests, it told rightly whether a magnet has a net moment or is an antiferromagnet in 25 of 44, and gave moments to 32 of 38 that have no magnetic order. Its competing phases and elements may have used any of our builds. Put on one zero, their energies agreed within 0.13 meV per atom in nine of ten, but about one magnetic run in fifty ended in another state."}, "notes": ["The moments are spins alone, and a site's is that within a sphere whose radius is about 0.4 of its atom's shortest bond.", "A label such as F2 counts that element's sites, in the structure's order.", "Without a U, r²SCAN can turn an insulating oxide or halide with moments into a metal.", "r²SCAN can give a metal moments that are too large, or that the real one lacks, and can choose the wrong order."], "caution": "Some of these results are doubtful; see the notes after them.", "values": {"magnetic_order": "ferromagnetic", "kind_of_order_is_decided_in_this_method": false, "net_moment_μB_per_formula_unit": 1.0, "magnetisation_T": 0.059, "site_moments_μB": {"F2": 0.16}, "spin_polarisation_at_fermi_level_percent": -100, "whole_band_gap_of_the_insulating_spin_eV": 1.52, "list_of_orders": [{"order": "parallel spins", "energy_meV_per_magnetic_atom": 0}, {"order": "no moments", "energy_meV_per_magnetic_atom": 22}]}, "structure": {"cell": {"a": 8.822, "c": 8.742}, "sites": [["Li", "18f", 0.008, 0.2278, 0.6206], ["Ag", "3a", 0, 0, 0], ["F", "18f", -0.0006, 0.8228, 0.1249], ["F", "18f", 0.0083, 0.2122, 0.3914]], "relaxed_in": "r²SCAN", "starting_structure": "a calculated one from the Alexandria database"}, "ground_state": {"method": "r²SCAN", "program": "dft", "energy_above_hull_meV_per_atom": 75}, "notes_on_the_results": {"notes": ["A rougher run with slight opposed spins ended close enough in energy to parallel spins that those may not be the lowest, so the kind of order isn't decided.", "By their coarse meshes of k-points, the list's energies can be several meV off.", "The polarisation is averaged over about 0.1 eV, and is negative since it favours the minority spin.", "This is the lowest state found from 11 collinear starts. The list's distances and energies, per magnetic atom, are from rougher runs with fewer k-points, on the structure relaxed from parallel spins. With the full k-points, and relaxed only where that promised a gain, the best other state lies 22 meV per magnetic atom higher. One rougher run, whose opposed spins are slight within the atomic spheres, ended 4.5 meV per magnetic atom above parallel spins, and isn't counted among the other states. So parallel spins may lead by less or not at all. The atoms that count as magnetic here are half of the F.", "The ground state's Fermi level lies about 0.1 eV below a gap of about 0.9 eV, with 1 hole between them for every 19 atoms. It is a half-metal, with its gap in the majority spin."]}}